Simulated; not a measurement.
{"formula": "Rh6AuGa5", "space_group": "Cmmm", "property": "Mössbauer parameters", "of": {"nucleus": "197Au"}, "method": {"name": "r²SCAN", "program": "dft", "known_error": "Those of linear gold(I) were 11 to 38% too small, and those of square-planar gold(III) up to 1.9 mm/s off, most of all where the measured one is near zero."}, "notes": ["Spin–orbit coupling is left out, which can move the gradients at and beside Au. In our tests it moved some heavy elements' by next to nothing, and Bi's in Bi₂Se₃ by over half."], "caution": "Some of these results are doubtful; see the notes after them.", "values": {"sites": {"Au": {"isomer_shift_mm_per_s": null, "quadrupole_splitting_mm_per_s": -0.15}}}, "structure": {"cell": {"a": 4.266, "b": 12.82, "c": 6.114}, "sites": [["Rh", "4k", 0, 0, 0.2686], ["Rh", "8n", 0, 0.3269, 0.2542], ["Au", "2b", 0.5, 0, 0], ["Ga", "2c", 0.5, 0, 0.5], ["Ga", "4i", 0, 0.1612, 0], ["Ga", "4j", 0, 0.1668, 0.5]], "relaxed_in": "r²SCAN", "starting_structure": "a calculated one from the Alexandria database"}, "ground_state": {"method": "r²SCAN", "program": "dft", "energy_above_hull_meV_per_atom": 20, "magnetic_order": "none"}, "notes_on_the_results": {"notes": ["The parameters are for atoms at rest. Velocities are for the γ ray of 77.3 keV. The splitting has the sign of eQVzz, for the ground level's tabulated quadrupole moment Q of +547 mb (Stone, IAEA, INDC(NDS)-0833, 2021).", "At Au the isomer shift comes out as +0.85 mm/s.", "At Au, a coarser mesh of k-points changes the quadrupole splitting by 0.04 mm/s.", "So its gradient, in 10²¹ V/m², isn't given as a value: Vzz = −1.42 along a and η = 0.33.", "By Löwdin's projections in the DFT code, Au's d orbitals hold 9.64 electrons, and dxy + dx²−y² − (dxz + dyz)/2 − dz² is −0.01, with z along the axis of Vzz. These counts move charge from anions to cations, so they compare only between sites with like neighbours, and to about 0.03 electron. A positive imbalance makes Vzz more positive, but uneven p orbitals, which aren't counted, often outweigh it.", "The isomer shift is against a source in Pt, from the density at the nucleus by a straight line that is fitted to the measured shifts of 12 sites. It misses those by nearly a fifth of their range, so the shift isn't given as a value."]}, "run_times": {"this_property": ["r²SCAN single point with electric field gradients (12 atoms, 1,050 k-points): 2.4 min on 4 vCPUs (Intel Xeon).", "r²SCAN single point with electric field gradients on a coarser k-mesh as a check (12 atoms, 540 k-points): 54 s on 4 vCPUs (Intel Xeon).", "r²SCAN single point (12 atoms, 540 k-points): 46 s on 4 vCPUs (AMD EPYC).", "Together these used 16 vCPU-minutes."]}}